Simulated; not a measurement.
{"formula": "C2H8Cl2N4NiS2", "space_group": "Cc", "property": "relaxed structure and formation energy", "method": {"name": "r²SCAN+rVV10", "program": "dft", "known_error": "On molecular and organic crystals with hydrogen in our tests, none with a Hubbard U, it put 14 formation energies 0.1 eV per atom below their measured enthalpies, and made volumes 5% too small, on average. Its competing phases and elements may have used any of our builds. Put on one zero, their energies agreed within 0.13 meV per atom in nine of ten, but about one magnetic run in fifty ended in another state."}, "notes": ["The hull is built from a list of measured and predicted phases of these elements, in the same method. Most of those were relaxed by a learned potential and then loosely by DFT, which in a few left the potential's cell as it was.", "In our tests the cohesive energies of 22 transition metals missed by 0.4 eV per atom on average, and a compound carries its elements' errors in proportion.", "The formation energy leaves out zero-point energy, which matters with so much hydrogen, and in our tests those of compounds rich in N–H bonds lay 0.06 to 0.19 eV per atom below their measured enthalpies.", "The cohesive energy is relative to free atoms, and not to free molecules.", "An organic compound can lie far above the hull and still keep, since its bonds change only over high barriers.", "The groups are judged by their atoms' distances, and leave out bonds to metals.", "A label such as C1 counts that element's sites, in the structure's order.", "Our list of phases has no other structure of this formula, so none was compared.", "Without a U, the gap in r²SCAN+rVV10 of a compound with moments on an open d shell can be several times too narrow.", "r²SCAN+rVV10 can choose the wrong magnetic order, or give one to a crystal that really has none."], "caution": "Some of these results are doubtful; see the notes after them.", "values": {"formation_energy_eV_per_atom": -0.397, "energy_above_hull_meV_per_atom": 126, "cohesive_energy_eV_per_atom": 3.92, "band_gap_eV": 1.42, "gap_is_direct": true, "least_direct_gap_eV": 1.42, "density_g_per_cm3": 2.0, "volume_Å3_per_atom": 12.32, "magnetic_order": "ferromagnetic", "kind_of_order_is_decided_in_this_method": false, "net_moment_μB_per_formula_unit": 2.0, "covalent_groups_of_non_metals_per_formula_unit": {"CH4N2S": 2}, "dimensions_of_bonding": 0, "is_polar": true, "nearest_neighbours_Å": {"N–H": 1.01, "C–N": 1.32, "C–S": 1.72, "Ni–Cl": 2.24}, "neighbours": {"Ni": "2 Cl at 2.24 and 2.27 Å and 2 S at 2.25 and 2.28 Å [NiCl₂S₂, with angles of 94 to 133°]", "C1 and C2": "2 N at 1.32 to 1.33 Å (119 to 120° apart) and 1 S at 1.72 to 1.73 Å", "N1, N2, N3 and N4": "2 H at 1.01 to 1.02 Å (117 to 119° apart) and 1 C at 1.32 to 1.33 Å", "H1, H4, H5, H6 and H7": "1 N at 1.01 to 1.02 Å, facing 1 Cl at 2.26 to 2.42 Å (N–H···Cl 153 to 174°)", "H2 and H3": "1 N at 1.01 Å, facing 1 Cl at 2.53 to 2.64 Å (N–H···Cl 135 to 148°)", "H8": "1 N at 1.01 Å, facing 1 S at 2.51 Å (N–H···S 145°)", "S1 and S2": "1 C at 1.72 to 1.73 Å and 1 Ni at 2.25 to 2.28 Å (C–S–Ni 107°)", "Cl1 and Cl2": "1 Ni at 2.24 to 2.27 Å"}, "lowest_mixture_of_other_formulas": [{"formula": "NH4Cl", "space_group": "P-43m", "share_of_atoms": 0.632, "formation_energy_eV_per_atom": -0.706, "structure_is_from": "the Materials Project"}, {"formula": "NiS2", "space_group": "Pa-3", "share_of_atoms": 0.158, "formation_energy_eV_per_atom": -0.46, "structure_is_from": "the Materials Project"}, {"formula": "N2", "space_group": "P4_2/mnm", "share_of_atoms": 0.105, "formation_energy_eV_per_atom": -0.047, "structure_is_from": "the Materials Project"}, {"formula": "C", "share_of_atoms": 0.105}], "energy_above_that_mixture_meV_per_atom": 126}, "measured": ["Measured at 100 K: a = 8.158 Å, b = 11.818 Å, c = 10.853 Å and β = 103.87° (Zouihri, Acta Crystallographica E, 2012; COD 2233798). The relaxed volume is 7.8% smaller. In the measured cell, the relaxed fractional coordinates put the farthest atom 0.38 Å from its measured place.", "Measured: volume 13.37 Å³/atom (100 K, diffraction)."], "structure": {"cell": {"a": 8.253, "b": 10.833, "c": 10.854, "beta": 105.17}, "sites": [["Ni", "4a", -0.0019, 0.1913, 0.0076], ["C", "4a", 0.1243, 0.2547, 0.5314], ["C", "4a", 0.343, 0.0338, 0.0861], ["N", "4a", -0.0017, 0.4926, 0.6538], ["N", "4a", 0.0219, 0.1925, 0.5838], ["N", "4a", 0.0781, 0.2805, 0.4074], ["N", "4a", 0.2961, 0.0035, 0.9636], ["H", "4a", 0.045, 0.4511, 0.7396], ["H", "4a", 0.054, 0.8275, 0.1779], ["H", "4a", 0.0815, 0.4702, 0.1102], ["H", "4a", 0.1556, 0.3306, 0.3682], ["H", "4a", 0.1748, -0.0139, 0.4128], ["H", "4a", 0.3776, 0.0389, 0.4219], ["H", "4a", 0.4049, 0.3329, 0.0323], ["H", "4a", 0.4667, 0.2485, 0.8503], ["S", "4a", 0.2065, 0.1018, 0.1613], ["S", "4a", 0.313, 0.3079, 0.6269], ["Cl", "4a", 0.129, 0.6567, 0.4266], ["Cl", "4a", 0.4022, 0.4313, 0.3377]], "relaxed_in": "r²SCAN+rVV10", "before_relaxation": {"source": "a measured one from the Crystallography Open Database", "space_group": "Cc", "cell": {"a": 8.158, "b": 11.818, "c": 10.853, "beta": 103.87}, "sites": [["Ni", "4a", 0, 0.1821, 0], ["C", "4a", 0.1209, 0.2415, 0.5333], ["C", "4a", 0.3446, 0.0355, 0.0824], ["N", "4a", 0.0018, 0.482, 0.6454], ["N", "4a", 0.0148, 0.1873, 0.5858], ["N", "4a", 0.074, 0.2706, 0.413], ["N", "4a", 0.2958, 0.0014, 0.9642], ["H", "4a", 0.0454, 0.452, 0.712], ["H", "4a", 0.0564, 0.833, 0.163], ["H", "4a", 0.0655, 0.488, 0.105], ["H", "4a", 0.1405, 0.314, 0.383], ["H", "4a", 0.1955, 0.001, 0.421], ["H", "4a", 0.3705, 0.033, 0.44], ["H", "4a", 0.4165, 0.327, 0.038], ["H", "4a", 0.4814, 0.255, 0.872], ["S", "4a", 0.2082, 0.1004, 0.1583], ["S", "4a", 0.316, 0.2761, 0.6254], ["Cl", "4a", 0.115, 0.6647, 0.4259], ["Cl", "4a", 0.387, 0.4314, 0.3349]]}}, "notes_on_the_results": {"notes": ["DFT reaches this structure both by itself and after a learned potential has taken the relaxation's first steps. No distortion of lower symmetry was looked for, except any that an order of spins or orbitals brings, so the crystal may be unstable against one.", "The lowest orders that were compared lie within 1 meV per magnetic atom of each other, so in this method the crystal would order only below about 10 K, if at all, unless other pairs of spins couple more strongly.", "Its volume ends 8% smaller and its cell's b ends 8% shorter than in the measured structure from which it began. The calculation leaves out thermal and zero-point expansion.", "Through its 2 S and 2 Cl, Ni shares corners with 2 C. Through its 2 N and 1 S, each C shares a corner with 1 Ni.", "The strongest bonds, judged by their lengths, form separate NiC₂N₄H₈S₂Cl₂ groups, and the shortest contact between those is H–Cl at 2.27 Å. Between atoms other than H it is C–N at 3.20 Å.", "The formation energy is relative to ferromagnetic fcc Ni, graphite, N₂ molecules, H₂ molecules, orthorhombic S₈ and Cl₂ molecules.", "The relaxed crystal is itself among the listed phases, and the Materials Project or the COD lists a sample in its space group.", "The magnetic order is undecided, since the lowest states are too close to rank with confidence.", "The gap depends on the order: in r²SCAN+rVV10 and on the same k-points, another state, with opposed spins and no net moment, has a gap that is 0.07 eV wider.", "The band gap is direct, at the zone-boundary point k = (0.5, 0.5, −0.5). Both edges of the gap belong to the minority spin. The conduction bands are as low at a point near k = (0.6, 0.11, −0.27), to within 0.01 eV. Here k is in the reciprocal axes of the conventional cell."]}, "run_times": {"relaxation_and_ground_state": ["The learned potential PET-OMat, first guess at the structure, which DFT may not use (38 atoms): 19 s on 4 vCPUs (AMD EPYC).", "r²SCAN+rVV10 single point, 19 runs (spin-polarised): from 14 s (38 atoms, 18 k-points, light settings) to 3.1 min (76 atoms, 42 k-points, light settings) on 16 vCPUs, summing to 14 min.", "r²SCAN+rVV10 single point (38 atoms, 18 k-points, light settings): 30 s on 4 vCPUs (Intel Xeon).", "r²SCAN+rVV10 relaxation, 9 runs (spin-polarised): from 17 s (38 atoms, 24 k-points, 2 steps) to 3.2 min (152 atoms, 24 k-points, 2 steps) on 16 vCPUs, summing to 11 min.", "r²SCAN+rVV10 single point with band energies, 2 runs (38 atoms, 96 k-points, spin-polarised): 1.7 min (bands at 59 k-points) and 1.9 min (bands at 57 k-points) on 16 vCPUs (Intel Xeon).", "Together these used 7.6 vCPU-hours."]}}